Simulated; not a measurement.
{"series": "adsorption of a growth species, as the crystal changes (reaction: InCH₃(g) → InCH₃*; face: (001)-2×1; cover: none)", "what_changes": "the crystal", "about": "These values are gathered from the members' own records, and the series may have further members that aren't given here. A pair of members is compared in the methods that have both. The methods disagree on it if two put it in opposite orders, each by more than any stated margin, and it's otherwise too close to tell if one is within that margin. Signs are counted likewise. A percentage is null where the mean size is within the margin. Agreement between methods doesn't show that they're right.", "quantities": [{"quantity": "the adsorption energy, in eV", "methods_and_checks": ["Plane-wave PAW DFT on slabs in the DFT code, with no zero-point terms. A learned potential proposed the structures, r²SCAN+rVV10 converged them, and any other method is a single point on those. This sort of step hasn't been checked against measurements. Where 17 of our saddles' energies from the gas were set against experiments, mostly for small molecules on silicon and metals, r²SCAN+rVV10 was off by 0.38 eV on average (70% of their mean size), and too low in 16. On the same structures the error was 0.30 eV (55%) in rev-vdW-DF2, 0.28 eV (51%) in RPBE. RPBE has no dispersion term, so can put a state that dispersion binds, as it does a large adsorbed molecule, far too high. The methods' agreement is therefore also counted without it."], "members": [{"member": "Ge", "r²SCAN+rVV10": -2.1, "HSE06-D3(BJ)": -2.06, "rev-vdW-DF2": -1.68, "RPBE": -1.11}, {"member": "Si", "r²SCAN+rVV10": -2.33, "HSE06-D3(BJ)": -2.3, "rev-vdW-DF2": -1.96, "RPBE": -1.45}], "agreement": {"margin": 0.03, "all methods but RPBE": {"on_each_member's_sign": {"agree": 2, "disagree": 0}, "on_each_pair's_order": {"agree": 1, "disagree": 0}}, "all methods": {"on_each_member's_sign": {"agree": 2, "disagree": 0}, "on_each_pair's_order": {"agree": 1, "disagree": 0}}, "HSE06-D3(BJ) against r²SCAN+rVV10": {"on_each_member's_sign": {"agree": 2, "disagree": 0}, "on_each_pair's_order": {"agree": 1, "disagree": 0}, "mean_difference": 0.035, "mean_absolute_difference_as_percent_of_the_mean_size": 1.6, "mean_absolute_difference_in_changes_between_members_as_percent_of_their_mean_size": 4.3}, "rev-vdW-DF2 against r²SCAN+rVV10": {"on_each_member's_sign": {"agree": 2, "disagree": 0}, "on_each_pair's_order": {"agree": 1, "disagree": 0}, "mean_difference": 0.395, "mean_absolute_difference_as_percent_of_the_mean_size": 17.8, "mean_absolute_difference_in_changes_between_members_as_percent_of_their_mean_size": 21.7}, "RPBE against r²SCAN+rVV10": {"on_each_member's_sign": {"agree": 2, "disagree": 0}, "on_each_pair's_order": {"agree": 1, "disagree": 0}, "mean_difference": 0.935, "mean_absolute_difference_as_percent_of_the_mean_size": 42.2, "mean_absolute_difference_in_changes_between_members_as_percent_of_their_mean_size": 47.8}}}]}